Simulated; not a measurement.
{"formula": "Ag2SiF8", "space_group": "C2/m", "property": "effective masses", "method": {"name": "r²SCAN without spin–orbit coupling or phonons, as the bare bands' conductivity masses, averaged over each edge's carriers at 300 K", "program": "The DFT code and BoltzTraP2 26.3.1"}, "notes": ["A carrier's mass is the harmonic mean over directions.", "The distance to the next band is the least at one k-point, among the states within 0.1 eV of the edge.", "The moments are held in their order, which a real crystal may have lost at 300 K. Another order, even of nearly the same energy, can halve or double a heavy mass.", "Values are capped at 50 mₑ. A heavier mass is only rough, and the interpolation's noise can make it far too light.", "The remaining notes are on the crystal's structure and ground state.", "r²SCAN can choose the wrong magnetic order, or give one to a crystal that really has none."], "caution": "Some of these results are doubtful; see the notes after them.", "structure": {"cell": {"a": 8.757, "b": 6.974, "c": 4.58, "beta": 92.4}, "sites": [["Ag", "4i", 0.3584, 0, 0.7468], ["Si", "2a", 0, 0, 0], ["F", "4i", 0.1208, 0, 0.7121], ["F", "4i", 0.4088, 0, 0.2575], ["F", "8j", 0.1095, 0.1689, 0.1657]], "relaxed_in": "r²SCAN", "starting_structure": "a calculated one from the Alexandria database"}, "values": {"electron_mass_mₑ": 4.9, "electron_masses_by_direction_mₑ": {"at 6° from c": 3.0, "along b": 5.0, "at 6° from the normal to the bc plane": 12}, "electron_density_of_states_mass_mₑ": 6.6, "effective_density_of_conduction_states_at_300_K_per_cm3": 4.3e+20, "distance_to_the_next_conduction_band_of_its_spin_eV": 0.11, "hole_mass_mₑ": 3.0, "hole_masses_by_direction_mₑ": {"along b": 1.8, "along c": 2.4, "normal to the bc plane": "over 50"}, "hole_density_of_states_mass_mₑ": 7.9, "effective_density_of_valence_states_at_300_K_per_cm3": 5.6e+20, "distance_to_the_next_valence_band_of_its_spin_eV": 0.02}, "ground_state": {"method": "r²SCAN", "program": "dft", "energy_above_hull_meV_per_atom": 42, "magnetic_order": "antiferromagnetic"}, "notes_on_the_results": {"notes": ["Holes: 1.81 mₑ along b, 2.35 along c and 100 normal to the bc plane, with a harmonic mean of 3.04. Their density-of-states mass, with all bands and valleys, is 7.91 mₑ. At the edge's own wavevector, the next band of its spin lies 0.05 eV lower. Among the states within 0.1 eV of the edge, that vertical distance falls to about 0.02 eV.", "The gap of these bands, 0.75 eV, is well under HSE06's, 2.55, so their edges may be other states than the real ones, or have other shapes.", "The magnetic cell is twice as large as the crystal's primitive cell. That folds the bands, so the next band can be the same one, brought from another wavevector.", "The remaining notes are on the crystal's structure and ground state.", "Without a U, the gap in r²SCAN of a compound with moments on an open d shell can be several times too narrow."], "on_the_method": {"known_error": "We have no test on magnets or on bands as narrow as its electrons' and holes', whose masses depend strongly on the functional, and whose real carriers often hop as small polarons."}}, "run_times": {"this_property": ["r²SCAN single point with band energies, 6 runs (22 atoms, 144 k-points, spin-polarised): from 14 s (bands at 1 k-point) to 83 s (bands at 320 k-points) on 16 vCPUs (AMD EPYC), summing to 4.8 min.", "BoltzTraP2, band interpolation and Boltzmann transport (22 atoms, 12 bands, 581 irreducible k-points): 9 s on 4 vCPUs (AMD EPYC).", "Together these used 77 vCPU-minutes."]}}